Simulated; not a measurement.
{"formula": "Ag3Co2Cl8", "space_group": "C2/m", "property": "orbital make-up of the electronic states", "method": {"name": "r²SCAN+U (U = 2.3 eV on Co), with Löwdin's projections of the states", "program": "our DFT code", "known_error": "In our tests on eleven compounds of Cr to Ni, VASP's U, which acts on other orbitals than our DFT code's, gave the d states 1 to 9 points more of the valence edge, in one made the lowest empty state another band's, and moved the d states' centre up by up to 0.4 eV and the anion's p down by up to 0.6 in the five where those were compared, while another choice of orbitals often changes a share by 10 to 60% of itself."}, "notes": ["Our DFT code projects the states on free atoms' orbitals, made orthogonal by Löwdin's method, and our own script averages over energy, so counts and shares are approximate.", "A shell's centre is the mean energy of the middle 80% of its filled states, over all its element's atoms, and its marks are the means around their 10% and 90% points. Its count includes its share of the bonds, so a formally empty shell has one too.", "Energies are from the Fermi level, and states are counted down to −12 eV, or −17 for Cl 3p. A shell may have gaps between its marks, so its centre is a mean and needn't be a level. Weight in a distant band can pull a mark far out, and the centre too.", "The U lowers the filled states of the shell that it acts on and raises the empty ones, so these figures depend on its size.", "Densities of states are of both spins, and are converged to about 5%, except beside narrow peaks and in dips. Those at the Fermi level are averaged over about 0.1 eV, so beside a steep edge they take in its tail.", "The rest of the states lies in shells that aren't named, such as most elements' outer s, or in no orbital, as between the atoms. Most metals' empty p shells aren't projected on, so their neighbours' counts and shares take in part of that weight.", "The remaining notes are on the crystal's structure and ground state.", "r²SCAN+U can choose the wrong magnetic order, or give one to a crystal that really has none."], "caution": "The crystal's structure or ground state is in some doubt; see the notes after the results.", "structure": {"cell": {"a": 12.575, "b": 7.822, "c": 6.548, "beta": 107.82}, "sites": [["Ag", "2a", 0, 0, 0], ["Ag", "4h", 0, 0.2798, 0.5], ["Co", "4i", 0.3153, 0, 0.8637], ["Cl", "4i", 0.1232, 0, 0.737], ["Cl", "4i", 0.3584, 0, 0.2262], ["Cl", "8j", 0.1223, 0.2587, 0.2571]], "relaxed_in": "r²SCAN+U (U = 2.3 eV on Co)", "starting_structure": "a calculated one from the Alexandria database"}, "values": {"filled_shells": {"Ag 4d": {"electrons_per_atom": 9.8, "centre_eV": -2.23, "lower_mark_eV": -3.9, "upper_mark_eV": -0.6}, "Co 3d": {"electrons_per_atom": 7.2, "centre_eV": -3.62, "lower_mark_eV": -5.5, "upper_mark_eV": -1.3}, "Cl 3p": {"electrons_per_atom": 5.6, "centre_eV": -2.73, "lower_mark_eV": -4.6, "upper_mark_eV": -0.7}}, "states_at_the_fermi_level_per_eV_per_atom": 0.54, "mean_states_per_eV_per_atom_in_ranges_from_the_fermi_level": {"−1.5 to 0 eV": 0.98, "−0.3 to 0 eV": 0.84, "0 to 0.3 eV": 0.26, "0 to 1.5 eV": 0.053}, "shares_at_the_fermi_level_percent": {"Cl 3p": 55, "Ag 4d": 39, "Co 3d": 5, "the rest": 2}, "states_at_the_fermi_level_per_eV_per_atom_of_its_element": {"Ag 4d": 0.9, "Co 3d": 0.16, "Cl 3p": 0.48}}, "ground_state": {"method": "r²SCAN+U", "program": "our DFT code", "energy_above_hull_meV_per_atom": 52, "magnetic_order": "ferromagnetic"}, "notes_on_the_results": {"notes": ["Within 1.5 eV of the Fermi level the density of states, per eV and atom and averaged over about 0.1 eV, is highest (1.54) at the lower end of that range. Within 1.5 eV of the Fermi level it is lowest (0.000) at +1.40 eV.", "The remaining notes are on the crystal's structure and ground state.", "The electrons with a U may settle in several states, and this is the lowest that a search found in this cell.", "The crystal comes out as a metal with its U, which suits insulators: a U favours moments, and an order of charges or orbitals that would open a gap can be missed."]}, "run_times": {"this_property": ["Our DFT code, r²SCAN+U single point with density of states (13 atoms, 6×6×6 k-mesh, 1,100-point k-mesh for the density of states, spin-polarised): 2.8 min on 16 vCPUs (Intel Xeon)."]}}